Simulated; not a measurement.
{"property": "hyperfine couplings of a paramagnetic defect, as ESR and ENDOR would see them", "host": "rock-salt MgO", "formula": "MgO", "defect": "F on a site of O next to a vacancy of Mg", "symbol": "F_O–v_Mg", "charge": 0, "spin_S": "1/2", "method": "Every coupling is calculated by DFT, and not measured, in the plane-wave PAW program VASP 6.6.1 (a patched build), with the tensors as in Szász, Hornos, Marsman and Gali (Phys. Rev. B 88, 075202). Each is under its method's name: the screened hybrid HSE06; DD-PBE0, an unscreened hybrid with a share of 1/ε∞ = 0.333 of exact exchange (with ε∞ from r²SCAN in our DFT code); the meta-GGA r²SCAN; or the GGA PBEsol. With less exact exchange a trapped carrier tends to spread further. The cell has 160 sites, on r²SCAN's lattice from our DFT code, with the Γ point alone, a cutoff of 405 eV and the PAW files F, Mg_pv and O. The starting structure and the spin came from an earlier search over sites, shapes and spins, in r²SCAN and HSE06 in our DFT code. HSE06 relaxed it at that spin, aiming at forces under 0.05 eV/Å. Each method was then made self-consistent at that one structure and spin, from HSE06's orbitals. The contact term includes VASP's perturbative term for the core's polarisation at F and O, which VASP finds with a GGA's potential in every method. It leaves out the frozen core's polarisation at Mg. The calculation is scalar-relativistic, with no spin–orbit coupling, and so has no g shift and no orbital term. It has no vibrations either. Nuclear spins, moments and abundances are from EasySpin's table, after Stone (IAEA INDC(NDS)-0658 and 0650).", "lab_check": "For nuclei other than transition-metal guests' own, the method passed its check against 73 measured couplings of 45 centres: HSE06's median error in a coupling's size was 7%, with 65 within 30%. DD-PBE0's was 7%, r²SCAN's 10% and PBEsol's 19%. HSE06's median error in 16 measured quadrupole couplings' sizes was 8%, and 58 of 71 centres had the point group of their source's model. Signs weren't checked, and many of the measured values were read from abstracts or from others' tables. Another 8 measured centres have no finished calculation. This centre was among the measured ones, and HSE06's error in size was -5% for the coupling of O that it puts at 279 MHz.", "known_error": "In tests in HSE06 on a few centres, the largest coupling of the atom with the most spin changed by up to 7% in a cell twice as large (5 centres, in SiC, AlN, Si₃N₄ and HfO₂), by up to 3% with a higher cutoff and finer grids (9 centres), and by under 1% when relaxed further (10). In the first two of those tests, weaker couplings changed by up to 11% and 6%. All of those were at the Γ point. For five more centres in smaller cells of InGaZnO₄, In₂O₃ and ZnO, three of them at a mean-value point, the higher cutoff and finer grids changed none by over 4%. In narrower gaps the spin reaches further, and the errors are larger: for Se⁺ in Si, in PBEsol, 512 sites on a mesh changed the nearest Si's coupling by about 20%, and a weaker one by over a factor of two. Each PAW file was tested on a few small radicals or free ions, against all-electron X2C in PySCF in the same functional, with the coupling's operator by our own code. Each isotope below has VASP's error in a for the worst test with s-like spin, and for the worst with pure p or d spin, whose a comes from polarisation alone, where there was such a test. Those errors are percentages of the all-electron HSE06 value, and a positive one lies on the side away from zero. With p or d spin, much of r²SCAN's and PBEsol's difference from HSE06 in a is this error in the core's treatment, so b and the atoms' spins compare the functionals more fairly. The field gradients weren't tested in that way. Quadrupole couplings of B, Zn, Ga, Ge and In may be somewhat off. Searching 61 defects again, with three times the random moves, found a lower state at 7 of their 183 stable charges (4%).", "definitions": "Couplings are for H = S·A·I, with the state's whole spin S, and include the sign of the isotope's magnetic moment. The isotropic part a is the contact term. The axial part b is half of the dipolar principal value of largest size, so an axial tensor has a + 2b along its axis and a − b across it. At g = 2, 28.0 MHz splits a line by 1 mT. Vzz is the electric field gradient's principal value of largest size, and η is |Vxx − Vyy|/|Vzz|. In the methods other than HSE06, b and Vzz are from the principal values whose axes lie nearest to HSE06's. An atom's spin is the net spin, in electrons, of all the space that is nearer to it than to any other atom, so a vacancy's is shared among its neighbours. The parts by angular momentum are those within its PAW sphere, which misses much of a diffuse orbital and can take in some of a neighbour's. Places are in Å from the defect's middle. They and the axes are in the Cartesian frame of the primitive cell below. A small v is a vacancy.", "notes": ["DD-PBE0 gathers the spin more tightly, and has a force of 0.2 eV/Å at this structure. In a host that screens so weakly HSE06 can still spread a hole too far."], "structure_in_HSE06": {"in_words": "One F lies on a 6-fold site of O, with 5 Mg at 2.07 to 2.18 Å. A 6-fold site of Mg is empty, 2.22 Å from the F.", "atoms_as_element_x_y_z_spin": ["F 0.00 1.11 0.00 0.00", "Mg 0.00 3.18 0.00 0.00", "O 0.00 -3.20 0.00 0.78", "Mg 0.00 0.93 2.17 0.00", "Mg 0.00 0.93 -2.17 0.00", "Mg 2.17 0.93 0.00 0.00", "Mg -2.17 0.93 0.00 0.00", "O 0.00 -1.10 2.23 0.03", "O 0.00 -1.10 -2.23 0.03", "O -2.23 -1.10 0.00 0.03", "O 2.23 -1.10 0.00 0.03", "O 0.00 3.07 2.09 0.00", "O 2.09 3.07 0.00 0.00", "O -2.09 3.07 0.00 0.00", "O 0.00 3.07 -2.09 0.00", "Mg -2.04 -1.11 -2.05 0.00", "Mg 2.05 -1.11 2.04 0.00", "Mg 2.05 -1.11 -2.04 0.00", "Mg -2.05 -1.11 2.04 0.00"]}, "spin_on_all_atoms_by_element": {"HSE06": {"F": 0.0, "Mg": -0.02, "O": 1.02}, "DD-PBE0": {"F": 0.0, "Mg": -0.01, "O": 1.01}, "r²SCAN": {"F": 0.0, "Mg": -0.02, "O": 1.02}, "PBEsol": {"F": 0.0, "Mg": -0.01, "O": 1.01}}, "isotopes": {"¹⁹F": {"I": "1/2", "γ/2π_MHz/T": 40.078, "natural_abundance_percent": 100.0, "tests_on_radicals": {"with s-like spin": {"all_electron_a_in_HSE06_MHz": 999, "VASP's_error_percent": {"HSE06": -1, "r²SCAN": 7, "PBEsol": 0}}, "with pure p spin": {"all_electron_a_in_HSE06_MHz": 153, "VASP's_error_percent": {"HSE06": 32, "r²SCAN": 205, "PBEsol": 59}}, "VASP's_error_in_b_in_HSE06_percent": 1}}, "¹⁷O": {"I": "5/2", "γ/2π_MHz/T": -5.774, "Q_barn": -0.0256, "natural_abundance_percent": 0.038, "tests_on_radicals": {"with s-like spin": {"all_electron_a_in_HSE06_MHz": -275, "VASP's_error_percent": {"HSE06": 3, "r²SCAN": 15, "PBEsol": 6}}, "with pure p spin": {"all_electron_a_in_HSE06_MHz": -58.8, "VASP's_error_percent": {"HSE06": 5, "r²SCAN": 69, "PBEsol": 19}}, "VASP's_error_in_b_in_HSE06_percent": 2}}, "²⁵Mg": {"I": "5/2", "γ/2π_MHz/T": -2.608, "Q_barn": 0.199, "natural_abundance_percent": 10.0, "tests_on_radicals": {"with s-like spin": {"all_electron_a_in_HSE06_MHz": -177, "VASP's_error_percent": {"HSE06": 0, "r²SCAN": -6, "PBEsol": 0}}, "VASP's_error_in_b_in_HSE06_percent": 1}}}, "about_the_shells": "No symmetry was imposed on the runs. The approximate point group has those of the crystal's operations that keep the nearby atoms within 0.07 Å (0.2 Å in a flexible network, if its bonds match), and the main spins and their couplings within 15%, in HSE06 or on a mesh if one was run. Spins and tensors are averaged over it, since the supercell and its k-point often have less symmetry than the defect. Where they split like nuclei by more than that, the group found is too low. A shell is the nuclei of one element that lie about as far from the defect's middle and whose principal values match within about 5% of the largest, by symmetry or by chance. Its values are their mean, and its place, neighbours and axis are those of one of them. Only the defect's own atoms, those with the most spin and the most strongly coupled are given, and none that lies nearly as close to the defect's image in the next cell. The values are for one frozen structure, whose spin can be gathered on fewer atoms than ESR finds. A real centre that hops or tunnels between like distortions shows their average, and one on another of the host's sites may differ.", "approximate_point_group": "C4v", "shells": [{"nucleus": "¹⁹F", "count": 1, "role": "the defect's own", "place_Å": "0.00 1.11 0.00", "from_the_nearest_atom_with_the_most_spin_Å": 4.31, "neighbours": "5 Mg at 2.07 to 2.18 Å", "spin_on_each_atom": {"HSE06": 0.0, "DD-PBE0": 0.0, "r²SCAN": 0.0, "PBEsol": 0.0}, "isotropic_a_MHz": {"HSE06": 0.59, "DD-PBE0": 0.09, "r²SCAN": 1.76, "PBEsol": 2.28}, "core's_part_of_a_in_HSE06_MHz": 0.02, "axial_b_MHz": {"HSE06": 0.85, "DD-PBE0": 0.83, "r²SCAN": 0.9, "PBEsol": 0.72}, "principal_values_in_HSE06_MHz": [2.29, -0.26, -0.26], "axis_of_b_in_HSE06": "0.00 1.00 0.00"}, {"nucleus": "¹⁷O", "count": 1, "role": "the one with the most spin in HSE06", "place_Å": "0.00 -3.20 0.00", "neighbours": "5 Mg at 2.14 to 2.23 Å", "spin_on_each_atom": {"HSE06": 0.783, "DD-PBE0": 0.849, "r²SCAN": 0.608, "PBEsol": 0.466}, "spin_in_its_sphere_in_HSE06": {"s": 0.012, "p": 0.624}, "isotropic_a_MHz": {"HSE06": -47.2, "DD-PBE0": -53.2, "r²SCAN": -76.8, "PBEsol": -22.7}, "core's_part_of_a_in_HSE06_MHz": 97.5, "axial_b_MHz": {"HSE06": -116, "DD-PBE0": -125, "r²SCAN": -91.3, "PBEsol": -68.0}, "principal_values_in_HSE06_MHz": [-279, 69.0, 69.0], "axis_of_b_in_HSE06": "0.00 1.00 0.00", "quadrupole_coupling_eQVzz/h_MHz": {"HSE06": -14.6, "DD-PBE0": -15.9, "r²SCAN": -11.1, "PBEsol": -7.91}, "η_in_HSE06": 0.0}, {"nucleus": "¹⁷O", "count": 4, "place_Å": "0.00 -5.29 2.07", "from_the_nearest_atom_with_the_most_spin_Å": 2.94, "neighbours": "6 Mg at 2.08 to 2.14 Å", "spin_on_each_atom": {"HSE06": 0.027, "DD-PBE0": 0.022, "r²SCAN": 0.034, "PBEsol": 0.037}, "spin_in_its_sphere_in_HSE06": {"s": 0.001, "p": 0.024}, "isotropic_a_MHz": {"HSE06": -2.14, "DD-PBE0": -2.54, "r²SCAN": -3.82, "PBEsol": -1.16}, "core's_part_of_a_in_HSE06_MHz": 3.96, "axial_b_MHz": {"HSE06": -4.95, "DD-PBE0": -4.16, "r²SCAN": -5.93, "PBEsol": -6.07}, "principal_values_in_HSE06_MHz": [-12.0, 2.82, 2.79], "axis_of_b_in_HSE06": "0.00 0.73 -0.68", "quadrupole_coupling_eQVzz/h_MHz": {"HSE06": -0.72, "DD-PBE0": -0.66, "r²SCAN": -0.74, "PBEsol": -0.73}, "η_in_HSE06": 0.6}, {"nucleus": "¹⁷O", "count": 4, "place_Å": "0.00 -1.10 2.23", "from_the_nearest_atom_with_the_most_spin_Å": 3.06, "neighbours": "5 Mg at 2.01 to 2.06 Å", "spin_on_each_atom": {"HSE06": 0.026, "DD-PBE0": 0.018, "r²SCAN": 0.042, "PBEsol": 0.046}, "spin_in_its_sphere_in_HSE06": {"s": 0.001, "p": 0.023}, "isotropic_a_MHz": {"HSE06": -2.65, "DD-PBE0": -2.76, "r²SCAN": -4.62, "PBEsol": -1.45}, "core's_part_of_a_in_HSE06_MHz": 3.69, "axial_b_MHz": {"HSE06": -4.61, "DD-PBE0": -3.42, "r²SCAN": -6.96, "PBEsol": -7.17}, "principal_values_in_HSE06_MHz": [-11.9, 1.96, 1.96], "axis_of_b_in_HSE06": "0.00 0.58 0.82", "quadrupole_coupling_eQVzz/h_MHz": {"HSE06": 1.03, "DD-PBE0": 1.06, "r²SCAN": 0.95, "PBEsol": 1.08}, "η_in_HSE06": 0.69}, {"nucleus": "²⁵Mg", "count": 1, "place_Å": "0.00 -5.43 0.00", "from_the_nearest_atom_with_the_most_spin_Å": 2.23, "neighbours": "6 O at 2.01 to 2.23 Å", "spin_on_each_atom": {"HSE06": 0.008, "DD-PBE0": 0.01, "r²SCAN": 0.005, "PBEsol": 0.006}, "spin_in_its_sphere_in_HSE06": {"s": -0.002, "p": 0.001, "d": 0.003}, "isotropic_a_MHz": {"HSE06": 5.56, "DD-PBE0": 5.01, "r²SCAN": 4.37, "PBEsol": 2.75}, "axial_b_MHz": {"HSE06": -0.83, "DD-PBE0": -0.95, "r²SCAN": -0.62, "PBEsol": -0.5}, "principal_values_in_HSE06_MHz": [6.39, 6.39, 3.89], "axis_of_b_in_HSE06": "0.00 1.00 0.00", "quadrupole_coupling_eQVzz/h_MHz": {"HSE06": 6.01, "DD-PBE0": 6.86, "r²SCAN": 4.16, "PBEsol": 2.53}, "η_in_HSE06": 0.0}, {"nucleus": "²⁵Mg", "count": 4, "place_Å": "0.00 -3.15 2.14", "from_the_nearest_atom_with_the_most_spin_Å": 2.15, "neighbours": "6 O at 2.04 to 2.15 Å", "spin_on_each_atom": {"HSE06": -0.005, "DD-PBE0": -0.005, "r²SCAN": -0.005, "PBEsol": -0.004}, "spin_in_its_sphere_in_HSE06": {"s": -0.001, "p": -0.001, "d": -0.001}, "isotropic_a_MHz": {"HSE06": 2.12, "DD-PBE0": 2.03, "r²SCAN": 2.03, "PBEsol": 1.86}, "axial_b_MHz": {"HSE06": -0.23, "DD-PBE0": -0.25, "r²SCAN": -0.14, "PBEsol": -0.11}, "principal_values_in_HSE06_MHz": [2.38, 2.33, 1.65], "axis_of_b_in_HSE06": "0.00 0.04 1.00", "quadrupole_coupling_eQVzz/h_MHz": {"HSE06": 3.48, "DD-PBE0": 3.94, "r²SCAN": 2.28, "PBEsol": 1.19}, "η_in_HSE06": 0.51}], "agreement_between_methods": {"about": "Each is against HSE06. The overlap is 1 − Σ|s − s′|/Σ(|s| + |s′|) over all atoms, and is 1 where their spins are the same. The counts and the mean are over the shells above that have a principal value of 5 MHz or more in HSE06, and the mean is of the changes' sizes, in the principal value whose axis lies nearest to that of HSE06's largest.", "DD-PBE0": {"overlap_of_the_atoms'_spins": 0.93, "shells_with_the_same_sign_of_a": "4 of 4", "same_strongest_shell": true, "mean_change_in_the_largest_principal_value_percent": 11}, "r²SCAN": {"overlap_of_the_atoms'_spins": 0.83, "shells_with_the_same_sign_of_a": "4 of 4", "same_strongest_shell": true, "mean_change_in_the_largest_principal_value_percent": 29}, "PBEsol": {"overlap_of_the_atoms'_spins": 0.69, "shells_with_the_same_sign_of_a": "4 of 4", "same_strongest_shell": true, "mean_change_in_the_largest_principal_value_percent": 34}}, "host_crystal": {"space_group": "Fm-3m", "primitive_cell_Å": ["2.1019 -2.1019 0.0000", "-2.1019 0.0000 -2.1019", "2.1019 2.1019 0.0000"], "supercell_matrix": [[1, 4, 5], [-1, -2, 3], [3, -2, -1]], "nearest_image_Å": 12.6}, "run_times": ["a rough start in PBEsol or PBEsol+U, an HSE06 relaxation, and the couplings in HSE06 and then in the three other methods, in VASP (159 atoms): 4,996 s on 16 vCPUs (AMD EPYC)."]}